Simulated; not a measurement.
{"material": "amorphous Si₅₀Al₂₅Ba₂₅ oxide", "family": "silicate glasses and oxynitrides", "design": {"base": "Si", "second": "Ba", "second_percent": 25, "third": "Al", "third_percent": 25, "fourth": null, "fourth_percent": 0, "nitrogen": 0}, "nominal_atomic_percent": {"Al": 9.52, "Ba": 9.52, "O": 61.9, "Si": 19.05}, "method": "One cell of this glass, which learned potentials quenched from the melt and DFT then relaxed. One cell's values scatter about the glass's. Springs kept the hot anions from pairing. So fast a quench leaves more disorder than a real glass has, and the composition may really crystallise or unmix. VASP then calculated the cells in r²SCAN+rVV10 at one k-point, without spin. A cell counts as relaxed if no force is over 0.15 eV/Å. A learned potential proposes how the ions follow a strain or a field, and directions in which it slides are pinned. That can leave one cell's modulus a fifth too high. The moduli are Voigt's averages, an upper bound. Neighbours are counted within 1.32 times the cation's usual distance to its three nearest anions, and their means are over the cations. The mean bond length averages each kind of bond's median. The formation energy is from the elements' crystals and molecules, whose runs had their own cutoff and k-meshes, with no correction. The electrons' responses are plain r²SCAN's. The spectrum is of independent electrons on a finer mesh, with the empty bands raised by HSE06's shift. Tauc's line is fitted where α is 30,000 to 200,000 per cm, and no gap is given where it ends well below the cells' lowest transitions. The index is at 633 nm, from ε∞ in a finite field, with that spectrum's dispersion.", "check_against_measurements": {"summary": "Against measurements on dense films and bulk glasses of oxides and oxynitrides, this method's mean error, and its root-mean-square error in a change, were: density 1% low and 5% (45 cases); Young's modulus 18% low and 21% (29 cases); index 1% high and 3% (34 cases); dielectric constant κ 3% low and 37% (76 cases); Tauc gap 13% low and 23% (31 cases, and 1 with no value). Over amorphous materials of all sorts, they were 1% high and 2% for 50 bond lengths, and 1% high and 13% for 53 coordination numbers. No formation energy or thermal conductivity was compared.", "properties": {"density": {"bar": "met", "least_change_taken_as_resolved": "12%"}, "Young's modulus": {"bar": "missed, with an error in a change of 21% (23% among films), against a bar of 11% and 64% for predicting no change", "least_change_taken_as_resolved": "26%"}, "refractive index": {"bar": "missed, with an error in a change of 4.1% among films, against a bar of 3.5% and 19% for predicting no change", "least_change_taken_as_resolved": "7%"}, "dielectric constant κ": {"bar": "missed, with an error in a change of 37% (45% among films), against a bar of 15% and 90% for predicting no change", "least_change_taken_as_resolved": "45%"}, "Tauc gap": {"bar": "missed, with an error in a change of 23%, against a bar of 9% and 39% for predicting no change", "least_change_taken_as_resolved": "26%"}, "mean bond length": {"bar": "missed, with an error in a change of 2.7% among films, against a bar of 2% and 22% for predicting no change", "least_change_taken_as_resolved": "4%"}, "mean coordination number": {"bar": "missed, with an error in a change of 13% (15% among films), against a bar of 10% and 69% for predicting no change", "least_change_taken_as_resolved": "17%"}}}, "atoms_in_the_cell": {"Al": 10, "Ba": 10, "O": 63, "Si": 19}, "density_g_per_cm3": 3.496, "youngs_modulus_gpa": 56.514, "mean_coordination": 5.0, "mean_bond_length_angstrom": 2.151, "formation_energy_ev_per_atom": -3.173, "bulk_modulus_gpa": 44.097, "shear_modulus_gpa": 21.966, "failures": [], "structure_from_the_learned_potential": {"cubic_cell_side_angstrom": 11.475, "positions_angstrom": {"Al": [[6.401, 11.033, 2.155], [5.553, 4.328, 8.679], [5.552, 5.717, 11.453], [0.644, 6.193, 1.233], [4.914, 9.262, 7.64], [6.967, 1.188, 0.234], [10.793, 1.796, 0.509], [9.094, 10.545, 0.496], [8.964, 10.183, 7.075], [0.26, 2.518, 4.861]], "Ba": [[2.84, 2.981, 11.124], [7.821, 1.849, 8.018], [3.703, 9.551, 10.751], [9.542, 8.647, 4.225], [6.938, 5.538, 3.814], [8.981, 7.167, 0.165], [3.187, 8.819, 4.416], [2.96, 4.533, 4.096], [2.241, 6.07, 8.854], [9.182, 5.75, 7.313]], "O": [[9.221, 3.96, 3.431], [7.521, 3.304, 5.787], [9.924, 0.059, 6.537], [9.682, 7.367, 9.292], [1.874, 2.047, 4.401], [8.018, 10.733, 8.426], [10.878, 5.648, 2.325], [7.871, 0.028, 1.286], [11.397, 2.845, 10.764], [5.027, 5.124, 7.246], [2.839, 11.331, 5.765], [5.745, 1.201, 1.649], [4.289, 7.917, 2.132], [6.516, 0.199, 10.348], [0.776, 1.225, 1.254], [0.948, 11.131, 7.441], [0.136, 2.098, 6.534], [5.282, 2.605, 8.312], [2.844, 3.532, 8.418], [6.862, 6.681, 6.12], [5.313, 10.048, 6.145], [7.643, 2.551, 10.93], [6.272, 10.516, 3.754], [3.275, 9.864, 7.987], [6.533, 0.874, 5.653], [3.729, 2.99, 2.106], [0.536, 8.844, 3.345], [4.799, 4.899, 10.136], [9.911, 8.733, 7.11], [7.114, 7.81, 2.404], [4.097, 0.878, 3.743], [11.222, 4.694, 8.738], [10.118, 0.277, 11.14], [9.681, 6.161, 4.656], [7.338, 4.371, 9.105], [0.157, 7.811, 0.842], [7.961, 1.674, 3.62], [7.156, 5.045, 0.256], [4.525, 7.63, 7.29], [9.448, 4.578, 10.722], [10.649, 9.824, 9.415], [0.575, 5.26, 11.225], [3.792, 2.327, 6.07], [8.109, 9.62, 10.832], [4.567, 5.479, 1.416], [4.474, 6.43, 4.961], [0.173, 4.264, 4.511], [1.412, 10.093, 1.221], [3.21, 0.945, 8.185], [5.684, 9.805, 1.184], [0.695, 7.882, 8.307], [3.029, 7.093, 11.343], [10.137, 9.694, 1.601], [10.568, 1.71, 3.903], [3.184, 0.41, 0.37], [5.73, 2.837, 3.827], [5.899, 7.456, 0.061], [10.719, 0.974, 8.779], [1.106, 11.356, 10.442], [5.871, 9.447, 9.108], [2.152, 6.216, 2.194], [7.896, 10.025, 5.71], [9.504, 2.223, 1.527]], "Si": [[5.858, 8.22, 1.503], [10.699, 8.375, 8.556], [6.958, 2.221, 4.792], [11.079, 11.289, 9.851], [5.288, 6.485, 6.4], [7.893, 4.115, 10.643], [6.507, 10.729, 5.321], [7.123, 10.3, 9.708], [3.752, 2.436, 7.739], [2.562, 11.17, 7.404], [10.421, 5.057, 3.753], [11.201, 0.736, 7.225], [4.764, 2.011, 2.738], [9.353, 2.351, 3.11], [1.649, 0.087, 0.549], [3.13, 1.271, 5.002], [0.225, 9.111, 1.8], [11.048, 4.353, 10.262], [3.467, 6.677, 1.339]]}}, "structure_relaxed_by_dft": {"cubic_cell_side_angstrom": 11.479, "positions_angstrom": {"Al": [[6.405, 11.032, 2.157], [5.561, 4.337, 8.713], [5.549, 5.7, 0.025], [0.645, 6.202, 1.254], [4.908, 9.276, 7.655], [6.99, 1.183, 0.237], [10.791, 1.774, 0.501], [9.095, 10.535, 0.497], [8.972, 10.206, 7.055], [0.26, 2.511, 4.855]], "Ba": [[2.804, 2.934, 11.067], [7.818, 1.855, 8.008], [3.721, 9.557, 10.792], [9.412, 8.588, 4.178], [6.913, 5.512, 3.806], [9.001, 7.182, 0.129], [3.068, 8.731, 4.479], [2.964, 4.509, 4.054], [2.214, 6.082, 8.888], [9.136, 5.761, 7.303]], "O": [[9.217, 3.949, 3.403], [7.504, 3.331, 5.771], [9.933, 0.085, 6.558], [9.794, 7.344, 9.273], [1.87, 2.023, 4.404], [8.037, 10.737, 8.42], [10.858, 5.682, 2.332], [7.877, 0.01, 1.285], [11.374, 2.835, 10.76], [5.105, 5.173, 7.291], [2.851, 11.333, 5.777], [5.763, 1.197, 1.64], [4.29, 7.943, 2.158], [6.544, 0.2, 10.347], [0.783, 1.25, 1.252], [0.961, 11.17, 7.46], [0.13, 2.127, 6.541], [5.296, 2.623, 8.299], [2.871, 3.588, 8.357], [6.856, 6.751, 6.067], [5.318, 10.087, 6.183], [7.645, 2.556, 10.936], [6.266, 10.52, 3.756], [3.29, 9.904, 8.041], [6.52, 0.893, 5.649], [3.726, 2.977, 2.043], [0.479, 8.799, 3.371], [4.808, 4.857, 10.193], [9.886, 8.737, 7.092], [7.125, 7.817, 2.432], [4.098, 0.877, 3.718], [11.251, 4.712, 8.758], [10.142, 0.239, 11.15], [9.657, 6.121, 4.682], [7.344, 4.392, 9.13], [0.17, 7.816, 0.83], [7.954, 1.668, 3.623], [7.167, 5.05, 0.284], [4.499, 7.659, 7.256], [9.455, 4.593, 10.732], [10.726, 9.807, 9.385], [0.579, 5.244, 11.26], [3.822, 2.324, 6.043], [8.132, 9.612, 10.819], [4.579, 5.503, 1.484], [4.444, 6.386, 4.977], [0.173, 4.25, 4.474], [1.371, 10.105, 1.271], [3.202, 0.992, 8.182], [5.703, 9.805, 1.176], [0.739, 7.911, 8.122], [3.033, 7.087, 11.375], [10.109, 9.662, 1.606], [10.568, 1.705, 3.902], [3.199, 0.382, 0.426], [5.717, 2.84, 3.8], [5.9, 7.441, 0.092], [10.741, 0.977, 8.807], [1.133, 11.361, 10.471], [5.886, 9.434, 9.115], [2.145, 6.251, 2.232], [7.899, 10.062, 5.7], [9.497, 2.196, 1.517]], "Si": [[5.862, 8.225, 1.528], [10.751, 8.378, 8.486], [6.941, 2.234, 4.78], [11.115, 11.274, 9.857], [5.289, 6.509, 6.392], [7.901, 4.122, 10.665], [6.496, 10.747, 5.323], [7.138, 10.3, 9.702], [3.771, 2.462, 7.706], [2.575, 11.194, 7.418], [10.41, 5.047, 3.749], [11.212, 0.763, 7.244], [4.759, 2.005, 2.701], [9.348, 2.337, 3.104], [1.654, 0.081, 0.591], [3.143, 1.257, 4.99], [0.196, 9.097, 1.824], [11.052, 4.356, 10.28], [3.469, 6.695, 1.379]]}}, "run_times": ["melt and quench on the learned potential PET-MAD-S 1.6 (with VASP's single points, to correct its pressure), 6 runs (97 to 102 atoms): 4,496 to 7,719 s each on 4 vCPUs (AMD EPYC, Intel Xeon).", "r²SCAN+rVV10 relaxation in VASP, 6 runs (97 to 102 atoms): 441 to 1,443 s each on 16 vCPUs (AMD EPYC, Intel Xeon).", "r²SCAN response to a field in VASP, 4 runs (97 to 102 atoms): 1,110 to 2,226 s each on 16 vCPUs (AMD EPYC, Intel Xeon).", "r²SCAN+rVV10 force constants in VASP, 4 runs (97 to 102 atoms): 794 to 962 s each on 16 vCPUs (AMD EPYC, Intel Xeon).", "r²SCAN+rVV10 elastic constants in VASP, 6 runs (97 to 102 atoms): 718 to 1,782 s each on 16 vCPUs (AMD EPYC, Intel Xeon).", "HSE06 levels in VASP, 4 runs (97 to 102 atoms): 225 to 947 s each on 16 vCPUs (AMD EPYC, Intel Xeon).", "r²SCAN optical spectrum in VASP, 4 runs (97 to 102 atoms): 582 to 999 s each on 16 vCPUs (AMD EPYC).", "r²SCAN response to a field in VASP (again, by damped steps, as the Born charges had missed their sum rule) (97 atoms): 2,444 s on 16 vCPUs (AMD EPYC)."]}